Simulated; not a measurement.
{"formula": "Ca2FePtO6", "space_group": "C2/m", "property": "lattice thermal conductivity", "of": {"temperature_K": 300}, "method": {"name": "harmonic phonons by finite displacements in r²SCAN+U", "program": "Our DFT code for the forces and phonopy 4.13 for the interpolation, with our own scripts for the force constants and sums", "known_error": "In our tests of r²SCAN, 11 of 136 crystals with a measured structure had an imaginary mode, and in 7 crystals whose lowest mode was at 20i to 73i cm⁻¹, VASP's lay within 9 cm⁻¹ of it."}, "notes": ["Its magnetic state has less symmetry than its space group, as has any distortion that comes with it, which can split modes, and where it makes two kinds of one named point, the softer is listed.", "The electrons are smeared by 0.15 eV, which weakens any anomaly that comes from the Fermi surface.", "r²SCAN can invent an imaginary mode in a magnetic metal: in our test it gave a stable ferromagnet (hcp Co) a large one, in two programs.", "The k-points can move a metal's low modes far: in our tests a denser mesh raised one by half in one metal, and made a large imaginary one real in another.", "Wavevectors q are in the reciprocal axes of the conventional cell.", "The values leave out spin–orbit coupling.", "The remaining notes are on the crystal's structure and ground state.", "r²SCAN+U can choose the wrong magnetic order, or give one to a crystal that really has none."], "caution": "Some of these results are doubtful; see the notes after them.", "values": {"conductivity_W_per_m_K": null}, "structure": {"cell": {"a": 9.426, "b": 5.439, "c": 5.498, "beta": 125.54}, "sites": [["Ca", "4i", 0.2496, 0, 0.7335], ["Fe", "2a", 0, 0, 0], ["Pt", "2d", 0, 0.5, 0.5], ["O", "4i", 0.2511, 0, 0.1535], ["O", "8j", 0.0549, 0.2495, 0.3053]], "relaxed_in": "r²SCAN+U (U = 2.5 eV on Fe)", "starting_structure": "a calculated one from the Alexandria database"}, "ground_state": {"method": "r²SCAN+U", "program": "our DFT code", "energy_above_hull_meV_per_atom": 46, "magnetic_order": "antiferromagnetic"}, "notes_on_the_results": {"notes": ["No conductivity was calculated, since the Boltzmann equation needs every phonon to be real.", "The imaginary modes weren't calculated again with more k-points, although too few can make one where the bands are steep.", "There are imaginary modes at 2 of the 8 wavevectors that were calculated. The lowest calculated mode is 352i cm⁻¹ at q = (1, 0, 1/2). It has 69% of its kinetic energy on O and 28% on Pt. O moves furthest. So the crystal, as calculated, would distort at 0 K. But the noise in the force constants is put at 2.30 eV/Å², far above the usual. With a Hubbard U that can mean that the slightest shifts rearrange the electrons, so that the forces aren't proportional to them. The size of that frequency then means little.", "With a Hubbard U, so large an imaginary mode, beside unusually noisy force constants, may mean that the electrons' calculated state is itself unstable, or nearly so, to an order of charges or orbitals that its cell or symmetry leaves out. It then doesn't show that the real crystal distorts. So none of its frequencies counts as a value.", "The remaining notes are on the crystal's structure and ground state.", "The crystal's relaxation began in space group R-3 with 10 atoms in the primitive cell, and didn't keep that symmetry.", "Another structure of this formula, one from Alexandria in space group P2_1/c, lies 25 meV per atom below the crystal.", "The crystal comes out as a metal with its U, which suits insulators: a U favours moments, and an order of charges or orbitals that would open a gap can be missed."]}, "run_times": {"this_property": ["Our DFT code, r²SCAN+U single point, 280 runs (spin-polarised): from 25 s to 15 min (both of those: 20 atoms, 256 k-points) on 16 vCPUs, summing to 12 h.", "phonopy, phonon spectrum and thermal properties from given force constants (10 atoms): 3 s on 4 vCPUs (Intel Xeon).", "phonopy, phonon density of states from given force constants (10 atoms): 2 s on 4 vCPUs (Intel Xeon).", "Together these used 184 vCPU-hours."]}}